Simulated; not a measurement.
{"formula": "LaPtAu", "space_group": "Pmma", "property": "Mössbauer parameters", "of": {"nucleus": "197Au"}, "method": {"name": "r²SCAN", "program": "dft", "known_error": "Those of linear gold(I) were 11 to 38% too small, and those of square-planar gold(III) up to 1.9 mm/s off, most of all where the measured one is near zero."}, "notes": ["Spin–orbit coupling is left out, which can move the gradients at and beside Pt and Au. In our tests it moved some heavy elements' by next to nothing, and Bi's in Bi₂Se₃ by over half.", "The line was fitted to shifts from −1.47 to +2.45 mm/s, so one outside that range may be further off."], "caution": "The crystal's structure or ground state is in some doubt; see the notes after the results.", "structure": {"cell": {"a": 13.365, "b": 3.955, "c": 7.761}, "sites": [["La", "2e", 0.25, 0, 0.1839], ["La", "4i", 0.0553, 0, 0.7542], ["Pt", "2e", 0.25, 0, 0.5624], ["Pt", "4j", 0.0937, 0.5, 0.0703], ["Au", "2f", 0.25, 0.5, 0.8226], ["Au", "4j", 0.1096, 0.5, 0.438]], "relaxed_in": "r²SCAN", "starting_structure": "a calculated one from the Alexandria database"}, "values": {"sites": {"Au1": {"isomer_shift_mm_per_s": null, "quadrupole_splitting_mm_per_s": -1.66, "Vzz_1e21_V_per_m2": -15.5, "asymmetry": 0.28, "Vzz_axis": "along c"}, "Au2": {"isomer_shift_mm_per_s": null, "quadrupole_splitting_mm_per_s": -1.32, "Vzz_1e21_V_per_m2": -12.3, "asymmetry": 0.27, "Vzz_axis": "at 46° to its shortest bond (to Pt)"}}}, "ground_state": {"method": "r²SCAN", "program": "dft", "energy_above_hull_meV_per_atom": 23, "magnetic_order": "none"}, "notes_on_the_results": {"notes": ["The parameters are for atoms at rest. Velocities are for the γ ray of 77.3 keV. The splitting has the sign of eQVzz, for the ground level's tabulated quadrupole moment Q of +547 mb (Stone, IAEA, INDC(NDS)-0833, 2021). A site's number counts its element's sites in the structure's order.", "At Au1 the isomer shift comes out as +4.15 mm/s.", "At Au2 the isomer shift comes out as +4.62 mm/s.", "By Löwdin's projections in the DFT code, Au1's d orbitals hold 9.66 electrons, and dxy + dx²−y² − (dxz + dyz)/2 − dz² is 0.00, with z along the axis of Vzz; Au2's d orbitals hold 9.65 electrons, and dxy + dx²−y² − (dxz + dyz)/2 − dz² is 0.00, with z along the axis of Vzz. These counts move charge from anions to cations, so they compare only between sites with like neighbours, and to about 0.03 electron. A positive imbalance makes Vzz more positive, but uneven p orbitals, which aren't counted, often outweigh it.", "The isomer shift is against a source in Pt, from the density at the nucleus by a straight line that is fitted to the measured shifts of 12 sites. It misses those by nearly a fifth of their range, so the shift isn't given as a value.", "The remaining notes are on the crystal's structure and ground state.", "The crystal lies 23 meV per atom above another structure of this formula, one from our own calculations in space group Pnma."]}, "run_times": {"this_property": ["r²SCAN single point with electric field gradients (18 atoms, 448 k-points): 4.8 min on 4 vCPUs (Intel Xeon).", "r²SCAN single point with electric field gradients on a coarser k-mesh as a check (18 atoms, 240 k-points): 1.8 min on 4 vCPUs (Intel Xeon).", "r²SCAN single point (18 atoms, 240 k-points): 28 s on 16 vCPUs (AMD EPYC).", "Together these used 34 vCPU-minutes."]}}